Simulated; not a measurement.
{"formula": "Th(SO4)(OH)2", "space_group": "Pnma", "property": "orbital make-up of the electronic states", "method": {"name": "r²SCAN, with Löwdin's projections of the states", "program": "our DFT code", "known_error": "In our tests on 61 crystals, our DFT code and VASP agreed within 0.05 eV on a centre and 1 point on a share nine times in ten, but another choice of orbitals often changes a share by 10 to 60% of itself, and typically moves a centre by 0.1 eV, or by 0.3 for an early metal's d and 0.7 for a metal's p."}, "notes": ["Our DFT code projects the states on free atoms' orbitals, made orthogonal by Löwdin's method, and our own script averages over energy, so counts and shares are approximate.", "A shell's centre is the mean energy of the middle 80% of its filled states, over all its element's atoms, and its marks are the means around their 10% and 90% points. Its count includes its share of the bonds, so a formally empty shell has one too.", "What a shell has below the lowest energy that is counted, as in the 2s bands of N, O and F, is left out, so its count can be short.", "Energies are from the valence-band top, and states are counted down to −12 eV. A shell may have gaps between its marks, so its centre is a mean and needn't be a level. Weight in a distant band can pull a mark far out, and the centre too.", "The shares of the highest filled and the lowest empty state are means over any states that are degenerate with them. Those within 0.3 eV can differ, since a flatter band nearby can outweigh that state.", "In reality the 5f states of Th are much changed by spin–orbit coupling and by correlation, which are left out, so their figures are only a rough guide.", "The rest of the states lies in shells that aren't named, such as most elements' outer s, or in no orbital, as between the atoms. Most metals' empty p shells aren't projected on, so their neighbours' counts and shares take in part of that weight.", "The d shell of Th is wide enough to take in part of the neighbours' states, so its weight in the filled states can be too high.", "The f shell of Th is empty in the free atom, so its count is mixed in from other states, and its weight in the filled states depends much on the projection.", "r²SCAN puts the empty f levels of Th too low, so their share of the lowest empty states can be too high.", "These states are calculated without spin–orbit coupling, which would split Th 5f and Th 6d.", "The remaining notes are on the crystal's structure and ground state.", "The gap in r²SCAN is typically 20 to 30% too narrow, by our tests."], "structure": {"cell": {"a": 11.752, "b": 6.065, "c": 7.11}, "sites": [["Th", "4c", 0.0633, 0.25, 0.1484], ["H", "8d", 0.1603, -0.0178, 0.8338], ["S", "4c", 0.3609, 0.25, 0.948], ["O", "4c", 0.272, 0.25, 0.0956], ["O", "4c", 0.4735, 0.25, 0.0375], ["O", "8d", 0.0881, 0.5023, 0.8979], ["O", "8d", 0.1539, 0.5516, 0.3297]], "relaxed_in": "r²SCAN", "starting_structure": "a measured one from the Crystallography Open Database"}, "values": {"filled_shells": {"Th 6d": {"electrons_per_atom": 1.3, "centre_eV": -3.51, "lower_mark_eV": -7.1, "upper_mark_eV": -1.1}, "Th 5f": {"electrons_per_atom": 0.5, "centre_eV": -2.1, "lower_mark_eV": -5.6, "upper_mark_eV": -0.5}, "H 1s": {"electrons_per_atom": 0.3, "centre_eV": -4.89, "lower_mark_eV": -6.3, "upper_mark_eV": -4.3}, "S 3p": {"electrons_per_atom": 1.2, "centre_eV": -6.12, "lower_mark_eV": -6.5, "upper_mark_eV": -3.7}, "O 2p": {"electrons_per_atom": 4.8, "centre_eV": -2.48, "lower_mark_eV": -6.2, "upper_mark_eV": -0.4}}, "shares_within_0.3_eV_of_the_valence_band_top_percent": {"O 2p": 97, "Th 5f": 1, "the rest": 1}, "shares_within_0.3_eV_of_the_conduction_band_bottom_percent": {"Th 5f": 91, "Th 6d": 5, "O 2p": 1, "S 3p": 1, "H 1s": 1, "the rest": 2}, "shares_of_the_highest_filled_state_percent": {"O 2p": 99, "the rest": 1}, "shares_of_the_lowest_empty_state_percent": {"Th 5f": 90, "Th 6d": 5, "H 1s": 2, "O 2p": 1, "the rest": 2}}, "ground_state": {"method": "r²SCAN", "program": "our DFT code", "energy_above_hull_meV_per_atom": 0, "magnetic_order": "none"}, "run_times": {"this_property": ["Our DFT code, r²SCAN single point with density of states (40 atoms, 48 k-points, 360-point k-mesh for the density of states): 69 s on 16 vCPUs (AMD EPYC)."]}}